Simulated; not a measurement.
{"formula": "Hf1.25Sc3.75Ge4", "space_group": "Pnma", "property": "random alloy", "of": {"alloy": "(Hf1-xScx)5Ge4", "x": 0.75}, "method": {"name": "r²SCAN on a special quasirandom cell of 36 atoms, at 0 K and without the entropy of mixing", "program": "The DFT code, and icet 4.0 for the arrangement", "known_error": "We have no test on such alloys, and in our tests on eight alloys of two metals, the mixing energy missed the measured or fitted one by 17 meV per atom on average, and by 48 in Cu–Au."}, "notes": ["Hf could take 3 kinds of site, and which it prefers wasn't sought.", "The formation energy is relative to hcp Sc (ferromagnetic in r²SCAN, unlike the real metal; the moments lower that metal by about 40 meV per Sc atom), hcp Hf and diamond Ge."], "values": {"mixing_energy_meV_per_atom": 12.3, "interaction_parameter_eV_per_shared_site": 0.118, "formation_energy_eV_per_atom": -0.873, "density_g_per_cm3": 6.44, "volume_Å3_per_atom": 19.54, "volume_above_vegards_law_percent": 0.2}, "structure": {"cell": {"a": 7.154, "b": 13.62, "c": 7.219}, "sites": [[{"Hf": 0.25, "Sc": 0.75}, "4c", 0.209, 0.25, -0.0003], [{"Hf": 0.25, "Sc": 0.75}, "8d", 0.0355, 0.103, 0.3262], [{"Hf": 0.25, "Sc": 0.75}, "8d", 0.1215, 0.6205, 0.1632], ["Ge", "4c", 0.0777, 0.25, 0.6217], ["Ge", "4c", 0.3428, 0.25, 0.3572], ["Ge", "8d", 0.2199, 0.0429, 0.9704]], "relaxed_in": "r²SCAN", "starting_structure": "one between the relaxed Hf5Ge4 and Sc5Ge4, both begun in the structure of Hf5Ge4, which is a calculated one from the Materials Project"}, "ground_state": {"method": "r²SCAN", "program": "dft", "energy_above_hull_meV_per_atom": 14}, "notes_on_the_results": {"notes": ["The mixing energy takes the end members on the cell's own k-points, and would be 12.2 meV per atom with them on their usual meshes. In our tests on small cells of metals, the k-points left errors of up to 4 meV per atom in the mixing energy.", "Neither end member was found to have moments, and the cell was calculated without spin. Another cell, which was started with parallel spins on Hf, gave a mixing energy of 12.3 meV per atom, at x = 0.75.", "The structure is the supercell's average, in Hf5Ge4's symmetry, and the atoms lie up to 0.09 Å from its sites. A learned potential took the relaxation's first steps, and DFT finished it."]}, "run_times": {"this_property": ["The learned potential PET-MAD, first guess at the structure, which DFT may not use, 2 runs (36 atoms): 12 to 13 s each on 4 vCPUs.", "r²SCAN single point, 5 runs (36 atoms): from 55 s (48 k-points, light settings) to 3.6 min (48 k-points, spin-polarised, light settings) on 4 vCPUs, summing to 12 min.", "r²SCAN relaxation (36 atoms, 64 k-points, 6 steps): 3.7 min on 4 vCPUs (Intel Xeon 6975P-C).", "r²SCAN single point with band energies (36 atoms, 64 k-points, bands at 85 k-points): 7.4 min on 4 vCPUs (Intel Xeon Platinum 8488C).", "r²SCAN single point with density of states (36 atoms, 32 k-points, 256-point k-mesh for the density of states): 95 s on 16 vCPUs (AMD EPYC).", "r²SCAN+SOC single point with density of states (36 atoms, 32 k-points, 256-point k-mesh for the density of states): 5.1 min on 16 vCPUs (AMD EPYC).", "r²SCAN single point, 17 runs: from 13 s (36 atoms, 48 k-points, light settings) to 1.8 min (36 atoms, 128 k-points) on 16 vCPUs (AMD EPYC), summing to 13 min.", "r²SCAN relaxation, 5 runs (36 atoms, 6 steps): from 32 s (24 k-points) to 9.3 min (64 k-points, spin-polarised) on 16 vCPUs (AMD EPYC), summing to 22 min.", "r²SCAN single point with band energies (36 atoms, 64 k-points, bands at 94 k-points): 65 s on 16 vCPUs (AMD EPYC).", "The learned potential PET-OMat, relaxations of the shaken end members, with the choice of their supercell (36 atoms): 33 s on 4 vCPUs (AMD EPYC).", "icet and the learned potential PET-OMat, search for a special quasirandom structure, and its relaxation to start DFT from (36 atoms): 47 s on 4 vCPUs (AMD EPYC).", "Together these used 13 vCPU-hours.", "Of these, the runs added for a random alloy's supercell (methods run: a learned potential, r²SCAN) used 11 vCPU-hours.", "A calculation may also rest on runs that weren't added for it.", "Its runs, timed or not, include those on its pure end members."]}}